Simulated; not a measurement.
{"formula": "Gd(NO3)(OH)2", "space_group": "P2_1", "property": "infrared spectrum", "method": {"name": "r²SCAN+rVV10, from the harmonic vibrations at Γ and the Born charges, with those charges from Berry phases, and with the electronic permittivity in HSE06", "program": "dft", "known_error": "In our tests of r²SCAN on 200 measured infrared and Raman lines of 41 crystals, half of the frequencies were within 1.6% and nine in ten within 7%, soft ones worst, but no intensity was compared with a measurement; none of those tests was on a magnet."}, "notes": ["In our tests HSE06's electronic permittivity was 5% below the measured one in MnO, and 7 to 25% below PBEsol+U's in four oxides.", "By symmetry, the optical modes are 26A + 25B, seen in both Raman and infrared spectra.", "Only a few kinds of bond are examined in naming a mode's motion, so it may also stretch others.", "The magnetic order has less symmetry than the atoms, and the modes are averaged over its domains, so any splitting that it causes is left out.", "The lines are at their harmonic, transverse frequencies. Stability away from Γ wasn't calculated. Intensities are areas, averaged over directions and for a mole of the formula as it's written. A relative one has the largest as 100. Brackets give the direction of the field that is absorbed. Only the main shares of the kinetic energy are given.", "Harmonic stretches of bonds to H lie several per cent above the real ones.", "The remaining notes are on the crystal's structure and ground state.", "The gap in r²SCAN+rVV10 is typically 20 to 30% too narrow, by our tests.", "r²SCAN+rVV10 can choose the wrong magnetic order, or give one to a crystal that really has none."], "structure": {"cell": {"a": 6.245, "b": 3.71, "c": 7.663, "beta": 97}, "sites": [["Gd", "2a", 0.2362, 0, 0.4059], ["N", "2a", 0.28, 0.3772, 0.0686], ["H", "2a", 0.0999, 0.9968, 0.7613], ["H", "2a", 0.3337, 0.4795, 0.6909], ["O", "2a", 0.0229, 0.0049, 0.6437], ["O", "2a", 0.1546, 0.115, 0.0773], ["O", "2a", 0.3138, 0.5116, 0.9296], ["O", "2a", 0.3742, 0.4974, 0.2146], ["O", "2a", 0.3766, 0.4942, 0.574]], "relaxed_in": "r²SCAN+rVV10", "starting_structure": "a measured one from the Crystallography Open Database"}, "values": {"infrared_active_lines": 51, "strongest_line_cm-1": 1522, "its_intensity_km_per_mol": 1064, "total_intensity_km_per_mol": 5113, "highest_polar_longitudinal_frequency_cm-1": 3737, "lines": [{"frequency_cm-1": 76, "symmetry": "B (⊥ b)", "relative_intensity": 2, "raman_active": true, "kinetic_energy": "O 68%, Gd 19%", "motion": "shifts NO₃ groups"}, {"frequency_cm-1": 96, "symmetry": "A (∥ b)", "relative_intensity": 1, "raman_active": true, "kinetic_energy": "Gd 53%, O 38%"}, {"frequency_cm-1": 108, "symmetry": "B (⊥ b)", "relative_intensity": 0, "raman_active": true, "kinetic_energy": "Gd 88%"}, {"frequency_cm-1": 111, "symmetry": "A (∥ b)", "relative_intensity": 3, "raman_active": true, "kinetic_energy": "O 47%, Gd 41%"}, {"frequency_cm-1": 145, "symmetry": "B (⊥ b)", "relative_intensity": 0, "raman_active": true, "kinetic_energy": "O 75%, N 17%", "motion": "shifts NO₃ groups"}, {"frequency_cm-1": 150, "symmetry": "A (∥ b)", "relative_intensity": 0, "raman_active": true, "kinetic_energy": "O 82%, N 16%", "motion": "shifts NO₃ groups"}, {"frequency_cm-1": 159, "symmetry": "A (∥ b)", "relative_intensity": 0, "raman_active": true, "kinetic_energy": "Gd 78%, O 21%"}, {"frequency_cm-1": 187, "symmetry": "B (⊥ b)", "relative_intensity": 11, "raman_active": true, "kinetic_energy": "O 64%, Gd 22%", "motion": "shifts NO₃ groups"}, {"frequency_cm-1": 194, "symmetry": "A (∥ b)", "relative_intensity": 0, "raman_active": true, "kinetic_energy": "O 67%, Gd 22%"}, {"frequency_cm-1": 195, "symmetry": "B (⊥ b)", "relative_intensity": 2, "raman_active": true, "kinetic_energy": "O 89%", "motion": "turns NO₃ groups"}, {"frequency_cm-1": 209, "symmetry": "A (∥ b)", "relative_intensity": 1, "raman_active": true, "kinetic_energy": "O 81%"}, {"frequency_cm-1": 217, "symmetry": "A (∥ b)", "relative_intensity": 1, "raman_active": true, "kinetic_energy": "O 91%", "motion": "turns NO₃ groups"}, {"frequency_cm-1": 224, "symmetry": "B (⊥ b)", "relative_intensity": 4, "raman_active": true, "kinetic_energy": "O 93%", "motion": "turns NO₃ groups"}, {"frequency_cm-1": 245, "symmetry": "A (∥ b)", "relative_intensity": 4, "raman_active": true, "kinetic_energy": "O 91%", "motion": "stretches Gd–O"}, {"frequency_cm-1": 246, "symmetry": "B (⊥ b)", "relative_intensity": 3, "raman_active": true, "kinetic_energy": "O 98%", "motion": "turns NO₃ groups"}, {"frequency_cm-1": 252, "symmetry": "A (∥ b)", "relative_intensity": 16, "raman_active": true, "kinetic_energy": "O 87%", "motion": "stretches Gd–O"}, {"frequency_cm-1": 277, "symmetry": "B (⊥ b)", "relative_intensity": 10, "raman_active": true, "kinetic_energy": "O 90%", "motion": "shifts OH groups"}, {"frequency_cm-1": 291, "symmetry": "B (⊥ b)", "relative_intensity": 9, "raman_active": true, "kinetic_energy": "O 91%", "motion": "shifts OH groups"}, {"frequency_cm-1": 303, "symmetry": "A (∥ b)", "relative_intensity": 0, "raman_active": true, "kinetic_energy": "O 89%", "motion": "shifts OH groups"}, {"frequency_cm-1": 321, "symmetry": "A (∥ b)", "relative_intensity": 7, "raman_active": true, "kinetic_energy": "O 92%", "motion": "shifts OH groups"}, {"frequency_cm-1": 334, "symmetry": "B (⊥ b)", "relative_intensity": 8, "raman_active": true, "kinetic_energy": "O 87%", "motion": "shifts OH groups"}, {"frequency_cm-1": 359, "symmetry": "A (∥ b)", "relative_intensity": 0, "raman_active": true, "kinetic_energy": "O 94%", "motion": "shifts OH groups"}, {"frequency_cm-1": 368, "symmetry": "B (⊥ b)", "relative_intensity": 0, "raman_active": true, "kinetic_energy": "O 95%", "motion": "shifts OH groups"}, {"frequency_cm-1": 389, "symmetry": "A (∥ b)", "relative_intensity": 0, "raman_active": true, "kinetic_energy": "O 94%", "motion": "shifts OH groups"}, {"frequency_cm-1": 395, "symmetry": "B (⊥ b)", "relative_intensity": 3, "raman_active": true, "kinetic_energy": "O 88%", "motion": "shifts OH groups"}, {"frequency_cm-1": 419, "symmetry": "A (∥ b)", "relative_intensity": 0, "raman_active": true, "kinetic_energy": "O 93%", "motion": "shifts OH groups"}, {"frequency_cm-1": 452, "symmetry": "B (⊥ b)", "relative_intensity": 7, "raman_active": true, "kinetic_energy": "O 91%", "motion": "shifts OH groups"}, {"frequency_cm-1": 605, "symmetry": "A (∥ b)", "relative_intensity": 34, "raman_active": true, "kinetic_energy": "H 92%", "motion": "turns OH groups"}, {"frequency_cm-1": 623, "symmetry": "B (⊥ b)", "relative_intensity": 0, "raman_active": true, "kinetic_energy": "H 96%", "motion": "turns OH groups"}, {"frequency_cm-1": 716, "symmetry": "A (∥ b)", "relative_intensity": 1, "raman_active": true, "kinetic_energy": "O 76%, H 20%", "motion": "bends NO₃ groups"}, {"frequency_cm-1": 718, "symmetry": "B (⊥ b)", "relative_intensity": 5, "raman_active": true, "kinetic_energy": "O 79%, H 16%", "motion": "bends NO₃ groups"}, {"frequency_cm-1": 721, "symmetry": "B (⊥ b)", "relative_intensity": 28, "raman_active": true, "kinetic_energy": "H 73%, O 23%", "motion": "turns OH groups"}, {"frequency_cm-1": 722, "symmetry": "A (∥ b)", "relative_intensity": 2, "raman_active": true, "kinetic_energy": "H 74%, O 20%", "motion": "turns OH groups"}, {"frequency_cm-1": 742, "symmetry": "B (⊥ b)", "relative_intensity": 3, "raman_active": true, "kinetic_energy": "O 85%", "motion": "bends NO₃ groups"}, {"frequency_cm-1": 744, "symmetry": "A (∥ b)", "relative_intensity": 1, "raman_active": true, "kinetic_energy": "O 90%", "motion": "bends NO₃ groups"}, {"frequency_cm-1": 757, "symmetry": "A (∥ b)", "relative_intensity": 0, "raman_active": true, "kinetic_energy": "H 86%", "motion": "turns OH groups"}, {"frequency_cm-1": 764, "symmetry": "B (⊥ b)", "relative_intensity": 1, "raman_active": true, "kinetic_energy": "H 91%", "motion": "turns OH groups"}, {"frequency_cm-1": 796, "symmetry": "B (⊥ b)", "relative_intensity": 8, "raman_active": true, "kinetic_energy": "H 73%, N 17%", "motion": "turns OH groups"}, {"frequency_cm-1": 806, "symmetry": "A (∥ b)", "relative_intensity": 0, "raman_active": true, "kinetic_energy": "N 51%, H 31%, O 18%", "motion": "bends NO₃ groups"}, {"frequency_cm-1": 815, "symmetry": "B (⊥ b)", "relative_intensity": 3, "raman_active": true, "kinetic_energy": "N 57%, H 22%, O 21%", "motion": "bends NO₃ groups"}, {"frequency_cm-1": 827, "symmetry": "A (∥ b)", "relative_intensity": 2, "raman_active": true, "kinetic_energy": "H 67%, N 22%", "motion": "turns OH groups"}, {"frequency_cm-1": 1080, "symmetry": "B (⊥ b)", "relative_intensity": 4, "raman_active": true, "kinetic_energy": "O 96%", "motion": "stretches N–O symmetrically"}, {"frequency_cm-1": 1080, "symmetry": "A (∥ b)", "relative_intensity": 0, "raman_active": true, "kinetic_energy": "O 96%", "motion": "stretches N–O symmetrically"}, {"frequency_cm-1": 1308, "symmetry": "B (⊥ b)", "relative_intensity": 35, "raman_active": true, "kinetic_energy": "N 70%, O 30%", "motion": "stretches N–O antisymmetrically"}, {"frequency_cm-1": 1327, "symmetry": "A (∥ b)", "relative_intensity": 28, "raman_active": true, "kinetic_energy": "N 68%, O 31%", "motion": "stretches N–O antisymmetrically"}, {"frequency_cm-1": 1508, "symmetry": "A (∥ b)", "relative_intensity": 21, "raman_active": true, "kinetic_energy": "N 69%, O 31%", "motion": "stretches N–O antisymmetrically"}, {"frequency_cm-1": 1522, "symmetry": "B (⊥ b)", "relative_intensity": 100, "raman_active": true, "kinetic_energy": "N 68%, O 31%", "motion": "stretches N–O antisymmetrically"}, {"frequency_cm-1": 3699, "symmetry": "B (⊥ b)", "relative_intensity": 43, "raman_active": true, "kinetic_energy": "H 94%", "motion": "stretches O–H"}, {"frequency_cm-1": 3701, "symmetry": "A (∥ b)", "relative_intensity": 0, "raman_active": true, "kinetic_energy": "H 94%", "motion": "stretches O–H"}, {"frequency_cm-1": 3714, "symmetry": "B (⊥ b)", "relative_intensity": 66, "raman_active": true, "kinetic_energy": "H 94%", "motion": "stretches O–H"}, {"frequency_cm-1": 3719, "symmetry": "A (∥ b)", "relative_intensity": 0, "raman_active": true, "kinetic_energy": "H 94%", "motion": "stretches O–H"}]}, "ground_state": {"method": "r²SCAN+rVV10", "program": "dft", "energy_above_hull_meV_per_atom": 0, "magnetic_order": "antiferromagnetic"}, "notes_on_the_results": {"notes": ["The Born charges, as means over directions and each element's atoms, are 3.76 for Gd, 2.04 for N, 0.48 for H and −1.35 for O. A line's dipole needn't follow from the mean Born charges, since their principal values run from 0.24 to 3.25 for N, from 0.34 to 0.91 for H and from −2.36 to −0.33 for O."]}, "run_times": {"this_property": ["r²SCAN+rVV10 finite-difference Γ-point phonons with their ground state (36 atoms, 36 k-points, spin-polarised): 66 min on 16 vCPUs (AMD EPYC).", "r²SCAN+rVV10 single point with Berry-phase polarisation, 109 runs (36 atoms, 36 k-points, spin-polarised): 18 to 58 s each on 16 vCPUs, summing to 50 min.", "HSE06 single point (36 atoms, 8 k-points, spin-polarised): 44 s on 16 vCPUs (AMD EPYC).", "HSE06 DFPT permittivity and Born charges with their ground state (36 atoms, 8 k-points, further k-points of its own for the field's response, spin-polarised): 12 min on 16 vCPUs (AMD EPYC).", "Together these used 34 vCPU-hours."]}}